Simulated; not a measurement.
{"title": "Electromigration: the electrons' wind on dissolved Sb as it jumps into a vacancy of Ru", "method": "Plane-wave PAW DFT, at 570 eV with a Fermi–Dirac smearing of 0.1 eV and no spin–orbit coupling, in a cell of 72 sites at the cold lattice. r²SCAN relaxed this named jump's ends, from shaken starts, and its path, by a nudged elastic band of five images, and searched its start and top for lower electronic states. Other routes through the crystal weren't searched here. On a spline through that band, and with no further relaxation, 9 images (half of them by symmetry) gave self-consistent Hamiltonians on 6×6×6 k-points, which the program projected on s, p and d orbitals on 2×2×2. The highest energy is that of a parabola through the top three. The wind is from our own script, and not from that program. It sets each Hamiltonian into the infinite crystal, solves for the scattered waves at the Fermi level (broadened by 0.06 eV) to all orders, fills them as a current would with one relaxation time for all, and sums their work on the atom and its yielding neighbours. Between images it interpolates the Hamiltonians by a cubic, and takes more points of that wherever the force peaks. PBEsol, RPBE and LAK take the same path, scaled to each one's own volume of the crystal, and start from the same spin state. This is a jump in the bulk, whereas atoms in a thin line mostly move along its boundaries and faces. LAK's energies aren't given.", "our tests": "From cells of 64 sites to ones of 108 or 125, r²SCAN's K changed by 1 to 11% for the own atoms of Al, Cu and Mo, by 9 µΩ·cm (over half of a value near zero) for Rh's, and by 40% for Ni in NiAl. From about 100 sites to twice as many, it changed by 7% for that jump and by 4% for one of Al in CuAl2. Twice as many images changed it by 2% or less for Mn in Cu and Nb in Al3Nb, by 3 and 12 µΩ·cm (17% and nearly all, of values near zero) for Ir in IrAl and Rh in RhSi, and by 6 to 48% for Co in Cu, Rh, Ir, W and Co2Si, whose electronic state seems to switch on the way. A band of 11 images changed it by at most 5% in five crooked jumps, and twice the broadening raised Mo's by 11%. On unrelaxed jumps in PBEsol, a rough second route through the program's own linear response gave the force at the top within about 15% in Cu and Al and 35% in Mo. The single relaxation time is untested, and matters most where electrons and holes nearly cancel.", "lab check": "This method missed its lab check. Against 14 firmly measured effective charges times resistivities, nearly all in noble or simple metals, the main method had the wrong sign in 1 (sodium, whose cold cell distorted), and erred by a factor of 1.7 on average, with a wrong sign counted as tenfold. Against 14 less certain ones it had the wrong sign in 4, and the factor was 3.3. In transition metals its sign was wrong in 3 of 4. Most measurements include the direct force, and laboratories differ severalfold. We found none for Ru, Mo, Rh, Ir, W or a compound.", "host": {"formula": "Ru", "structure": "hcp", "space group": "P6_3/mmc (194)", "a, b and c in r²SCAN, Å": [2.705, 2.705, 4.264]}, "jump": {"sites": "from the Ru site to another", "length, Å": 2.7, "in units of a, b and c": [1.0, 1.0, 0.0], "its path, in r²SCAN": "With its copies this jump leads only within layers."}, "result": {"about": "K is the current's work over the whole jump, divided by the jump's length, the charge e and the current density. It's negative where the atom is pushed along the electrons' flow, towards the anode, and K over the metal's resistivity is the wind's part of this jump's effective charge Z*. The field's direct force isn't in it. An element's measured Z* combines all the jumps that carry it through the crystal, and a solute's also has the flow of vacancies around it.", "the wind's coefficient K, in µΩ·cm, for a current along the jump": {"r²SCAN": 107, "PBEsol": 107, "RPBE": 109, "LAK": 108}, "K with the Fermi level 0.05 eV lower and higher, in r²SCAN": [108, 106], "direction": "As calculated, with the current along the jump, the wind pushes it against the electrons' flow in each method, and their range is 2% of their mean. K's real sign may be the opposite, since this method often had the wrong sign against the few, uncertain measurements in transition metals.", "the size of its mean force at 10 MA/cm², in r²SCAN, eV/µm": 0.11, "the highest energy over the start, with no current, eV": {"r²SCAN": 0.93, "PBEsol": 0.92, "RPBE": 0.81}, "rates": {"about": "The common logarithm of (kT/h) exp(−E/kT), per second, for this jump once the vacancy is there, with the highest energy as E. The prefactor is assumed, so it may be a power of ten or two off. In our tests, larger cells changed such barriers by up to 7%, or by up to about 2.5 powers of ten at 105 °C.", "105 °C": {"r²SCAN": 0.5, "PBEsol": 0.6, "RPBE": 2.1}, "400 °C": {"r²SCAN": 6.2, "PBEsol": 6.3, "RPBE": 7.1}}}, "along the path, in r²SCAN": {"the atom's progress along the jump at each image, Å": [0.13, 0.42, 0.72, 1.04, 1.35, 1.67, 1.99, 2.29, 2.58], "energy at each image, eV": [0.0, 0.16, 0.5, 0.81, 0.93, 0.81, 0.5, 0.16, 0.0], "K in each stretch between images, µΩ·cm": [161, 126, 98, 93, 93, 99, 126, 162], "its nearest atoms in r²SCAN, Å": {"at the start": ["2 Ru at 2.68", "1 Ru at 2.69", "2 Ru at 2.70", "1 Ru at 2.73", "2 Ru at 2.76", "1 Ru at 2.80", "1 Ru at 2.82", "1 Ru at 2.90"], "at the top": ["1 Ru at 2.44", "2 Ru at 2.50", "1 Ru at 2.58", "4 Ru at 2.90"]}, "the whole defect's resistivity, µΩ·cm per at.%": {"by our script, with Ziman's formula, along the jump": {"at the start": 12.0, "at the middle image": 12.0}, "at the start, as a mean over directions": {"by that formula": 12.7, "by the program's own solver, in r²SCAN": 12.5}}}, "series": ["The electrons' wind on dissolved Sb in conductors for wiring", "The electrons' wind on atoms that jump 2.70 Å into a vacancy of Ru"], "structures, in r²SCAN": {"crystal": {"primitive vectors, Å": [[2.7045, 0.0, 0.0], [-1.3523, 2.3422, 0.0], [0.0, 0.0, 4.2635]], "atoms, Å": ["Ru 0 1.5615 1.0659", "Ru 1.3523 0.7807 3.1976"], "supercell, in primitive vectors": [[2, 4, 0], [-4, -2, 0], [0, 0, 3]]}, "the jump's two sites, Å": [[0.0, 1.5615, 1.0659], [1.3523, 3.9036, 1.0659]], "the atom and its nearest at the start, from its first site": ["Sb 0.057 0.118 0", "Ru 0.002 1.617 2.216", "Ru 0.002 1.617 -2.216", "Ru -1.391 2.392 -0.001", "Ru 1.377 -0.779 2.181", "Ru 1.377 -0.78 -2.181", "Ru 2.78 -0.004 0", "Ru -1.369 -0.801 -2.183", "Ru -1.37 -0.8 2.183", "Ru -2.741 0.01 0.001", "Ru 1.361 -2.387 0", "Ru -1.373 -2.405 0", "Ru 2.677 1.583 2.132", "Ru 2.678 1.582 -2.132", "Ru -2.709 1.559 -2.141", "Ru -2.709 1.56 2.141", "Ru -0.001 -3.12 2.132", "Ru -0.001 -3.12 -2.132", "Ru -0.001 0.002 -4.266", "Ru -0.001 0.002 4.266"], "the atom and its nearest at the top, from its first site": ["Sb 0.803 1.103 0", "Ru 2.909 -0.12 0", "Ru -0.053 1.593 2.301", "Ru -0.053 1.593 -2.301", "Ru -1.434 2.391 0", "Ru 2.697 1.573 2.147", "Ru 2.697 1.572 -2.147", "Ru 1.338 -0.78 2.144", "Ru 1.339 -0.781 -2.145", "Ru 4.079 2.352 0", "Ru 1.356 -2.365 0", "Ru 1.372 3.88 2.137", "Ru 1.373 3.881 -2.137", "Ru -1.324 -0.789 -2.137", "Ru -1.324 -0.789 2.137", "Ru 0.028 4.667 -0.001", "Ru -2.677 -0.015 0", "Ru 2.736 4.701 0", "Ru -1.35 -2.378 0"]}, "run_times": ["r²SCAN relaxation of the perfect crystal (2 atoms): 9 s on 8 vCPUs (AMD EPYC).", "r²SCAN relaxations and nudged elastic band in the DFT code (71 atoms): 9,290 s on 16 vCPUs (Intel Xeon).", "r²SCAN single points along a jump, with their models in local orbitals, in the DFT code (71 atoms): 2,592 s on 16 vCPUs (AMD EPYC).", "PBEsol stresses of the perfect crystal, for its volume, in the DFT code (2 atoms): 14 s on 8 vCPUs (AMD EPYC).", "PBEsol single points along a jump, with their models in local orbitals, in the DFT code (71 atoms): 2,428 s on 16 vCPUs (Intel Xeon).", "RPBE stresses of the perfect crystal, for its volume, in the DFT code (2 atoms): 15 s on 8 vCPUs (AMD EPYC).", "RPBE single points along a jump, with their models in local orbitals, in the DFT code (71 atoms): 5,068 s on 16 vCPUs (Intel Xeon).", "LAK stresses of the perfect crystal, for its volume, in the DFT code (2 atoms): 19 s on 8 vCPUs (AMD EPYC).", "LAK single points along a jump, with their models in local orbitals, in the DFT code (71 atoms): 4,820 s on 16 vCPUs (AMD EPYC 9755).", "r²SCAN residual resistivity in the DFT code (71 atoms): 613 s on 16 vCPUs (Intel Xeon 6975P-C)."]}